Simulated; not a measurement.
{"formula": "Y3Rh2Al9", "space_group": "Immm", "property": "Bader charges", "method": {"name": "r²SCAN, with Bader's analysis of the density", "program": "our DFT code", "known_error": "In our tests on over 100 crystals, our DFT code's and VASP's mean charges of an element differed by 0.01 e in the median, and by about 0.3 e at most, in perchlorates, where our DFT code's match a calculation with all the electrons."}, "notes": ["Sites are numbered by element in the order of the structure's list, and are given only where an element's atoms differ by 0.05 e or more.", "A Bader charge is not an oxidation state: in a salt it's usually smaller, and in an alloy it also counts how the atoms share the space.", "Our own script averages the atoms' charges, and gives any maximum of the density on a bond between two like atoms of a non-metal or metalloid to those atoms.", "Electrons between the atoms, as in an electride, count as an atom's unless the density has a maximum there."], "values": {"mean_charges_e": {"Y": 1.55, "Rh": -2.76, "Al": 0.1}, "charges_of_unlike_sites_e": {"Y1": 1.48, "Y2": 1.59, "Al1": 0.87, "Al2": 0.15, "Al3": -0.15}, "mean_basin_volumes_Å3": {"Y": 15.8, "Rh": 28.3, "Al": 16.8}}, "structure": {"cell": {"a": 4.297, "b": 9.633, "c": 12.334}, "sites": [["Y", "2a", 0, 0, 0], ["Y", "4i", 0, 0, 0.2959], ["Rh", "4h", 0, 0.1781, 0.5], ["Al", "2d", 0.5, 0, 0.5], ["Al", "8l", 0, 0.2834, 0.1289], ["Al", "8l", 0, 0.361, 0.3501]], "relaxed_in": "r²SCAN", "starting_structure": "a calculated one from the Alexandria database"}, "ground_state": {"method": "r²SCAN", "program": "our DFT code", "energy_above_hull_meV_per_atom": 68, "magnetic_order": "none"}, "run_times": {"this_property": ["Our DFT code, r²SCAN single point with Bader charges (14 atoms, 375 k-points): 24 s on 16 vCPUs (AMD EPYC)."]}}